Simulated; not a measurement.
{"formula": "Ag5Br2F3", "space_group": "C2/m", "property": "band gap", "method": {"name": "HSE06, without phonons or spin–orbit coupling, but for the values that name the coupling", "program": "dft", "known_error": "In our tests on 80 compounds of Cu or Ag, HSE06 missed the measured gap by 0.35 eV on average, and was usually too narrow."}, "notes": ["Coordinates of k are in the reciprocal axes of the conventional cell."], "values": {"band_gap_eV": 1.46, "gap_type": "indirect", "valence_top_at": "zone-boundary point k = (0, 0, 0.5)", "conduction_bottom_at": "Γ", "least_direct_gap_eV": 1.64, "least_direct_gap_at": "Γ", "band_gap_with_spin_orbit_eV": 1.43}, "structure": {"cell": {"a": 12.616, "b": 4, "c": 8.755, "beta": 124.06}, "sites": [["Ag", "2a", 0, 0, 0], ["Ag", "4i", 0.0877, 0, 0.4364], ["Ag", "4i", 0.2976, 0, 0.1873], ["Br", "4i", 0.3356, 0, 0.7389], ["F", "2d", 0, 0.5, 0.5], ["F", "4i", 0.1149, 0, 0.8501]], "relaxed_in": "r²SCAN", "starting_structure": "a calculated one from the Alexandria database"}, "ground_state": {"method": "r²SCAN", "program": "dft", "energy_above_hull_meV_per_atom": 0, "band_gap_eV": 0.55, "magnetic_order": "none"}, "notes_on_the_results": {"notes": ["The gap with spin–orbit coupling is HSE06's, less the 0.03 eV that the coupling takes from the gap in r²SCAN on this structure."]}, "run_times": {"this_property": ["HSE06 single point with band energies (10 atoms, 81 k-points, bands at 6 k-points): 34 s on 16 vCPUs (Intel Xeon).", "r²SCAN+SOC single point with band energies (10 atoms, 81 k-points, with a search for the band edges over many further k-points): 12 s on 16 vCPUs (Intel Xeon).", "Together these used 12 vCPU-minutes.", "Of these, the runs added for a study of the band edges with spin–orbit coupling (methods run: r²SCAN+SOC) used 3.2 vCPU-minutes.", "A calculation may also rest on runs that weren't added for it."]}}